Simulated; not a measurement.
{"formula": "Ba2CeUO6", "space_group": "I4/m", "property": "refractive index and optical absorption", "method": {"name": "r²SCAN+U by independent particles, moved to HSE06's gap, without excitons, local fields, phonons or spin–orbit coupling", "program": "dft", "known_error": "We have no test on magnets, and in our tests on 54 other crystals with direct gaps over 1.2 eV, it missed the refractive index measured below the gap by 3% on average."}, "notes": ["Spin–orbit coupling, which is left out, splits a partly filled f shell, and may change the gap and this spectrum markedly.", "The onsets share the error of HSE06's gap. We have no test on such magnets, and in our tests on four magnetic dioxides of actinides HSE06 missed the measured gap by 0.3 eV on average.", "Coordinates of k are in the reciprocal axes of the conventional cell.", "The remaining notes are on the crystal's structure and ground state.", "The ground state's moments on uranium are the spins alone, without the orbital moments that spin–orbit coupling brings. The real moments on uranium, and their order, may be quite different, or they may vanish.", "In our tests on UO₂, CeO₂ and CeF₃, the gap in r²SCAN+U was about 1 to 3 eV too narrow (against the measured gaps in Chen and Kaltsoyannis, J. Phys. Chem. C 126, 11426, 2022; Lukens et al., Chemical Science, 2023; and Itoh et al., Journal of Luminescence, 2009).", "With spin–orbit coupling a gap in r²SCAN+U is usually too narrow, so it needn't be nearer the real one than the gap without.", "r²SCAN+U can choose the wrong magnetic order, or give one to a crystal that really has none."], "caution": "Some of these results are doubtful; see the notes after them.", "structure": {"cell": {"a": 6.216, "c": 9.013}, "sites": [["Ba", "4d", 0, 0.5, 0.25], ["Ce", "2a", 0, 0, 0], ["U", "2b", 0, 0, 0.5], ["O", "4e", 0, 0, 0.2607], ["O", "8h", 0.1987, 0.3268, 0]], "relaxed_in": "r²SCAN+U (U = 1 eV on Ce and 1 eV on uranium)", "starting_structure": "a calculated one from the Alexandria database"}, "values": {"refractive_index_at_long_wavelengths": 1.96, "electronic_permittivity": 3.85, "refractive_index_at_589_nm": 2.0, "refractive_index_at_589_nm_by_polarisation": {"across c": 1.99, "along c": 2.02}, "birefringence_at_long_wavelengths": 0.032, "birefringence_at_589_nm": 0.034, "abbe_number": 36, "onset_of_direct_absorption_at_1_per_μm_eV": 3.09, "onset_above_band_gap_eV": 0.4, "onset_of_direct_absorption_at_10_per_μm_eV": 6.29, "direct_absorption_at_589_nm_per_μm": 0, "efficiency_of_an_ideal_solar_cell_0.5_μm_thick_by_direct_absorption_percent": 2.1}, "ground_state": {"method": "r²SCAN+U", "program": "dft", "energy_above_hull_meV_per_atom": 7, "magnetic_order": "ferrimagnetic"}, "notes_on_the_results": {"notes": ["Every transition is moved up by 1.72 eV, which makes the least direct gap 2.91 eV, as in HSE06. The band gap in HSE06 is 2.69 eV, and without a phonon or the flip of a spin nothing is absorbed between the two.", "The transition across r²SCAN+U's least direct gap, at the zone-boundary point k = (0.5, 0, 0.5), is forbidden or nearly so: its Kane energy 2|p|²/m is under 0.01 eV. No transition at that point up to 3.0 eV higher has a mean Kane energy of 1 eV.", "Some polarisation reaches 1 per μm at 3.07 eV, but from 3.12 to 3.37 eV none does, and only at 3.49 eV do they all. By axis, it is first reached at 3.07 eV across c and 3.38 eV along c. In between, the strongest absorption falls back to 0.05 per μm, at 3.28 eV.", "Up to 10 eV, the mean ε₂, smoothed by 0.1 eV, has peaks of 0.27 at 5.0 eV, 4.0 at 6.8 eV and 7.2 at 8.9 eV.", "Sunlight (AM1.5G) offers 4.1 mA/cm² above the band gap of 2.69 eV, of which a film 500 nm thick on a mirror, with no reflection at its front, absorbs 1.0 by direct transitions. With only the radiative loss of a perfect absorber with that gap, a film's efficiency would be 2.1%. That is as uncertain as the absorption near the edge.", "The shift exceeds the gap that it corrects, so the strength of the absorption near the edge is uncertain. Where that absorption is strong, the index is uncertain too, even at long wavelengths. In a magnet one shift for all transitions is crude, and those within an ion's own shell, which colour many such crystals, are missing. With uranium, spin–orbit coupling could lower the edge by anything from almost nothing to about 1.2 eV, and no value from this spectrum is corrected for that. If p, d or f levels of uranium form a band edge, spin–orbit coupling mixes them, which can brighten a weak or forbidden transition, though not one that parity forbids, and can shrink the spread between polarisations. r²SCAN+U misplaces the f levels of Ce and uranium, so the transitions from or to them are unreliable.", "A weaker band lies below the main absorption, and the onset at 1 per μm may be either's.", "The remaining notes are on the crystal's structure and ground state.", "The crystal lies 7 meV per atom above another structure of this formula, one built by analogy with a form of Ba₂GdMoO₆, in space group P-1."]}, "run_times": {"this_property": ["HSE06 single point, 2 runs (10 atoms, 4×4×4 k-mesh, spin-polarised): 38 to 79 s each on 16 vCPUs.", "PBEsol+U single point, 2 runs (10 atoms, 16 k-points, spin-polarised): 19 to 22 s each on 4 vCPUs (Intel Xeon).", "PBEsol+U search for the lowest filling of the orbitals (10 atoms, 16 k-points, spin-polarised, light settings): 25 s on 4 vCPUs (Intel Xeon).", "r²SCAN+U single point with independent-particle optics, 2 runs (10 atoms, 6×6×6 k-mesh, spin-polarised): 1.9 min (1 k-point for the optics, 49 empty bands) and 21 min (70 empty bands, k·p interpolation between the k-points) on 4 vCPUs (Intel Xeon).", "Together these used 2.1 vCPU-hours."]}}